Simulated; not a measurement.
{"formula": "La11Ni4Ag9", "space_group": "Cmmm", "property": "plasma frequency and Fermi velocity", "method": {"name": "r²SCAN", "program": "The DFT code and BoltzTraP2 26.3.1", "known_error": "In our tests on 28 metals, its plasma frequencies missed the measured ones by 13% in the median and were mostly too high, most of all in the magnets Fe and FeSn, at 1.7 and 2.6 times the measured."}, "notes": ["BoltzTraP2 interpolated the bands from 2976 irreducible k-points. The sums over the Fermi surface are at 300 K, without spin–orbit coupling. The plasma frequency is Drude's, unscreened. All electrons are taken to have one mean free path λ, which isn't calculated. Correlations that make electrons heavier are left out."], "values": {"plasma_frequency_eV": 2.51, "rms_fermi_velocity_1e5_m_per_s": 2.69, "resistivity_times_mean_free_path_1e-16_ohm_m2": 22.8, "lowest_plasma_frequency_eV": 1.99, "highest_plasma_frequency_eV": 3.21, "resistivity_times_mean_free_path_along_best_axis_1e-16_ohm_m2": 15.5, "resistivity_times_mean_free_path_along_worst_axis_1e-16_ohm_m2": 32.7}, "structure": {"cell": {"a": 14.543, "b": 21.839, "c": 3.774}, "sites": [["La", "2a", 0, 0, 0], ["La", "4g", 0.3056, 0, 0], ["La", "4i", 0, 0.1681, 0], ["La", "4i", 0, 0.3727, 0], ["La", "8p", 0.2454, 0.1679, 0], ["Ni", "8q", 0.1503, 0.4001, 0.5], ["Ag", "2c", 0.5, 0, 0.5], ["Ag", "8q", 0.1031, 0.2675, 0.5], ["Ag", "8q", 0.145, 0.0702, 0.5]], "relaxed_in": "r²SCAN", "starting_structure": "a calculated one from the Alexandria database"}, "ground_state": {"method": "r²SCAN", "program": "dft", "energy_above_hull_meV_per_atom": 10, "magnetic_order": "none"}, "notes_on_the_results": {"notes": ["The plasma frequency is 3.21 eV along c, 2.17 along a and 1.99 along b, with a root mean square of 2.51. On their own k-mesh, these sums have 0.83 states per eV and atom at the Fermi level.", "The resistivity times λ is 15.5 × 10⁻¹⁶ Ω m² along c, 27.5 along a and 32.7 along b, with a harmonic mean of 22.8."]}, "run_times": {"this_property": ["r²SCAN single point with band energies, 17 runs (24 atoms, 99 k-points): from 20 s (bands at 33 k-points) to 5.5 min (bands at 320 k-points) on 16 vCPUs, summing to 51 min.", "BoltzTraP2, band interpolation and Boltzmann transport, 6 runs (24 atoms, 16 bands): from 4 s (33 irreducible k-points) to 67 s (2,976 irreducible k-points) on 4 vCPUs (AMD EPYC), summing to 96 s.", "Together these used 14 vCPU-hours."]}}